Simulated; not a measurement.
{"property": "how strain changes a hop's barrier", "host": "fcc Rh", "formula": "Rh", "defect": "Ga on a site of Rh paired with a vacancy of Rh", "symbol": "Ga_Rh–v_Rh", "method": "Plane-wave PAW DFT in our DFT code, in a supercell of 108 sites with 4×4×4 k-points, Methfessel–Paxton smearing of 0.2 eV and the defect's own symmetry, at 0 K and without vibrations, dispersion or spin–orbit coupling. The starts are the lowest form and the highest saddle of the lowest path for long-range travel that a search with elastic bands had found in r²SCAN, without strain and with an older build. That path keeps the vacancy within 3.9 Å of the guest. PBEsol relaxed the atoms to 0.005 eV/Å without strain, and to 0.01 at each strain of the series. The saddle, to twice those forces, came from a minimum-mode search on 2×2×2 k-points that tested its curvature and order once but not its ends, and was mostly followed by relaxations across that mode and our own Newton steps along it. r²SCAN and RPBE each moved the atoms again, without strain. Each method has its own lattice and elastic constants, and its cutoff's middle is 390 eV in PBEsol, 450 eV in r²SCAN and 390 eV in RPBE. Each relaxed cell was searched for lower electronic states of that symmetry. A strained one starts from the unstrained structure and magnetic order, so another form may come lower under strain. Dipoles come from the stress less the perfect supercell's, averaged over the defect's own symmetry.", "known_error": "This kind missed its check against measurements. The main methods missed five measured migration volumes, all small and four of them in metals, by 93% of their mean size on average, and one in its sign. PBEsol came within 15% on average of ten activation volumes of diffusion in Cu, Ag, Au and Al, but those are mostly the vacancy's formation. Five interstitials' anisotropies at rest in bcc metals came within 4% on average, though four were measured only as one range. No compound or saddle's anisotropy was checked. The k-mesh suits the barrier and the migration volume, in which its error mostly cancels, but is coarse for each state's own relaxation volume and dipole. ", "definitions": "Strain and stress are positive in tension. The conventional cell's a lies along x and its b in the plane of x and y, and tensors are listed as xx, yy, zz, yz, xz and xy. The elastic dipole is minus the formation energy's slope in the strain, with the atoms' chemical potentials fixed. The relaxation volume is that energy's slope in the pressure, where 1 Å³ is 6.24 meV/GPa. It's the crystal's change of volume at a fixed number of sites. An atom's listed neighbours are only its nearest, and may leave out bonds that are over about a tenth longer. So these volumes and the series leave out the new site that a vacancy's atom may take elsewhere, which its formation volume and enthalpy would include. The barrier is the saddle's energy over the lowest form's, which needn't lie beside it, and leaves out the defect's formation. The migration dipole is the saddle's less the mean over the lowest form's orientations, and a positive migration volume means that pressure raises the barrier. Under biaxial strain the crystal is a film on the named plane with a free face, and under uniaxial stress a bar along the named direction with free sides, both by linear elasticity. Slopes are for the printed orientation under each equivalent plane or direction. The series takes at each sign the one that lowers the energy most, as if the defect could turn, and does so for the form and the saddle separately, so it gives the easiest copy of this hop, which needn't be enough for long-range travel. The barrier's slopes hold only while a strain splits the lowest form's orientations by less than kT.", "notes": [], "host_crystal": {"space_group": "Fm-3m", "a_b_c_Å": {"PBEsol": [3.78, 3.78, 3.78], "r²SCAN": [3.8, 3.8, 3.8], "RPBE": [3.853, 3.853, 3.853]}, "volume_per_atom_Å3": {"PBEsol": 13.5, "r²SCAN": 13.72, "RPBE": 14.3}, "bulk_modulus_GPa": {"PBEsol": 296, "r²SCAN": 282, "RPBE": 239}, "elastic_constants_in_PBEsol_GPa": {"C11": 473, "C12": 208, "C44": 214}}, "lowest_form": {"structure_in_PBEsol": {"point_group_within_0.04_Å": "mm2", "in_words": "One Ga has 11 Rh at 2.62 to 2.77 Å, and lies on a site of Rh, which in the perfect crystal has 12 neighbours at a mean 2.67 Å. A site of Rh, which in the perfect crystal has 12 neighbours at a mean 2.67 Å, is empty, with 1 Ga at 2.57 Å and 11 Rh at 2.63 to 2.65 Å from its middle.", "nearest_atoms_Å": ["Ga -0.91 -0.91 0.00", "Rh 0.91 -0.96 1.88", "Rh -0.96 0.91 1.88", "Rh 0.91 -0.96 -1.88", "Rh -0.96 0.91 -1.88", "Rh -0.95 2.77 0.00", "Rh 2.77 -0.95 0.00", "Rh 0.91 2.78 1.86", "Rh 2.77 2.77 0.00", "Rh 2.78 0.91 1.86", "Rh 0.91 2.78 -1.86", "Rh 2.78 0.91 -1.86", "Rh -2.85 0.91 0.00", "Rh 0.91 -2.85 0.00", "Rh -2.87 -0.98 1.89", "Rh -0.98 -2.87 1.89", "Rh -2.87 -0.98 -1.89", "Rh -0.98 -2.87 -1.89", "Rh -2.86 -2.86 0.00"]}, "Bader_charges_and_volumes_in_PBEsol": "Ga +0.64 e and 11.5 Å³", "elastic_dipole_eV": {"PBEsol": [-8.0, -8.0, -7.7, 0.0, 0.0, 0.1], "r²SCAN": [-8.1, -8.1, -7.8, 0.0, 0.0, 0.1], "RPBE": [-6.4, -6.4, -6.1, 0.0, 0.0, 0.1]}, "relaxation_volume_Å3": {"PBEsol": -4.3, "r²SCAN": -4.5, "RPBE": -4.2}}, "saddle": {"structure_in_PBEsol": {"point_group_within_0.04_Å": "m", "in_words": "One Ga has 10 Rh at 2.41 to 2.72 Å, and lies 0.21 Å from a site of Rh, which in the perfect crystal has 12 neighbours at a mean 2.67 Å. One Rh lies between the sites, with 1 Ga at 2.41 Å and 3 Rh at 2.44 to 2.52 Å. A site of Rh, which in the perfect crystal has 12 neighbours at a mean 2.67 Å, is empty, with 10 Rh at 2.59 to 2.79 Å and 1 Ga at 2.86 Å from its middle. A second has the same distances.", "nearest_atoms_Å": ["Ga -1.54 -0.74 -0.74", "Rh 0.46 0.21 0.21", "Rh -1.47 1.26 1.26", "Rh 2.55 -0.71 -0.71", "Rh 2.52 1.23 1.23", "Rh -3.27 -2.60 -0.68", "Rh -3.27 -0.68 -2.60", "Rh 0.55 -2.49 -0.64", "Rh 0.55 -0.64 -2.49", "Rh 0.55 3.03 1.17", "Rh 0.55 1.17 3.03", "Rh -1.35 -2.58 -2.58", "Rh -3.25 1.23 -0.68", "Rh -3.25 -0.68 1.23", "Rh -1.32 -2.54 1.22", "Rh 0.55 -2.54 3.08", "Rh -1.32 1.22 -2.54", "Rh 0.55 3.08 -2.54", "Rh -1.33 3.08 -0.68", "Rh -1.33 -0.68 3.08"]}, "Bader_charges_and_volumes_in_PBEsol": "Ga +0.62 e and 10.5 Å³; Rh -0.05 e and 16.7 Å³", "elastic_dipole_eV": {"PBEsol": [3.4, -7.7, -7.7, 0.2, -1.1, -1.1], "r²SCAN": [2.8, -7.4, -7.4, 0.0, -1.0, -1.0], "RPBE": [3.7, -5.9, -5.9, 0.1, -0.9, -0.9]}, "relaxation_volume_Å3": {"PBEsol": -2.2, "r²SCAN": -2.3, "RPBE": -1.8}}, "hop": {"largest_moves_between_its_ends": "Rh by (0.0, 1.9, -1.9) Å", "barrier_eV": {"PBEsol": 1.78, "r²SCAN": 1.64, "RPBE": 1.54}, "migration_dipole_eV": {"PBEsol": [11.3, 0.1, 0.1, 0.2, -1.1, -1.1], "r²SCAN": [10.8, 0.6, 0.6, 0.0, -1.0, -1.0], "RPBE": [10.0, 0.4, 0.4, 0.1, -0.9, -0.9]}, "migration_volume_Å3": {"PBEsol": 2.1, "r²SCAN": 2.3, "RPBE": 2.4}, "slopes_of_the_barrier": {"meV_per_%_of_biaxial_strain": {"(1 1 1)": {"PBEsol": -76, "r²SCAN": -80, "RPBE": -71}, "(1 -1 -1)": {"PBEsol": -33, "r²SCAN": -37, "RPBE": -34}, "(1 1 -1), (1 -1 1)": {"PBEsol": -59, "r²SCAN": -58, "RPBE": -54}}, "meV_per_%_of_strain_under_uniaxial_stress": {"[1 0 0]": {"PBEsol": -112, "r²SCAN": -104, "RPBE": -97}, "[0 1 0], [0 0 1]": {"PBEsol": 33, "r²SCAN": 29, "RPBE": 27}}}, "classical_rates_with_an_assumed_prefactor_of_1e13_per_s": {"at_400_°C": {"log10_of_hops_per_s": {"PBEsol": -0.3, "r²SCAN": 0.7, "RPBE": 1.5}, "factor_at_1_GPa_of_pressure": {"PBEsol": 0.8, "r²SCAN": 0.78, "RPBE": 0.77}, "range_of_the_methods_in_decades": 1.8}}}, "agreement_of_the_methods": "Each of the defect's volumes and slopes has 3 methods. Of the 8 that aren't close to zero, they agree on every sign, and their range is a median 12% of the largest size. A repeat with PBEsol in VASP gave no value of the migration volume. Its run didn't finish.", "series_in_PBEsol": {"hydrostatic_pressure": {"volume_change_%": [-1.5, 0.0, 1.5], "pressure_GPa": [4.63, 0.0, -4.26], "lowest_form": {"mean_distance_from_Ga_to_its_11_nearest_Rh_Å": [2.662, 2.678, 2.694], "mean_distance_from_an_empty_site_of_Rh_to_its_neighbours_Å": [2.619, 2.636, 2.654]}, "saddle": {"mean_distance_from_Ga_to_its_8_nearest_Rh_Å": [2.566, 2.581, 2.595], "mean_distance_from_an_empty_site_of_Rh_to_its_neighbours_less_any_that_has_left_its_site_Å": [2.673, 2.689, 2.705]}, "barrier_eV": [1.839, 1.781, 1.724]}, "biaxial_strain_on_(1 1 1)_unless_another_is_named": {"strain_%": [-2.0, -1.0, 0.0, 1.0, 2.0], "stress_GPa": [-14.8, -6.96, 0.0, 6.14, 11.53], "volume_change_per_unit_strain": 1.47, "lowest_form": {"plane": ["(1 1 1)", "(1 1 1)", null, "(1 -1 -1)", "(1 -1 -1)"], "mean_distance_from_Ga_to_its_11_nearest_Rh_Å": [2.645, 2.661, 2.678, 2.693, 2.707], "mean_distance_from_an_empty_site_of_Rh_to_its_neighbours_Å": [2.603, 2.619, 2.636, 2.654, 2.671]}, "saddle": {"plane": ["(1 -1 -1)", "(1 -1 -1)", null, "(1 1 1)", "(1 1 1)"], "mean_distance_from_Ga_to_its_8_nearest_Rh_Å": [2.536, 2.558, 2.581, 2.595, 2.61], "mean_distance_from_an_empty_site_of_Rh_to_its_neighbours_less_any_that_has_left_its_site_Å": [2.661, 2.675, 2.689, 2.704, 2.72]}, "barrier_eV": [1.817, 1.806, 1.781, 1.702, 1.617]}, "uniaxial_stress_along_[1 0 0]_unless_another_is_named": {"strain_%": [-1.0, 0.0, 1.0], "stress_GPa": [-3.49, 0.0, 3.43], "volume_change_per_unit_strain": 0.39, "lowest_form": {"direction": ["[1 0 0]", null, "[0 0 1]"], "mean_distance_from_Ga_to_its_11_nearest_Rh_Å": [2.676, 2.678, 2.686], "mean_distance_from_an_empty_site_of_Rh_to_its_neighbours_Å": [2.631, 2.636, 2.64]}, "saddle": {"direction": ["[0 1 0]", null, "[1 0 0]"], "mean_distance_from_Ga_to_its_8_nearest_Rh_Å": [2.578, 2.581, 2.585], "mean_distance_from_an_empty_site_of_Rh_to_its_neighbours_less_any_that_has_left_its_site_Å": [2.684, 2.689, 2.693]}, "barrier_eV": [1.744, 1.781, 1.673]}}, "run_times": ["PBEsol relaxation and search for lower states of the perfect supercell, in our DFT code (108 atoms): 56 s on 32 vCPUs (AMD EPYC).", "PBEsol relaxation and search for lower states, in our DFT code (107 atoms): 235 s on 32 vCPUs (AMD EPYC).", "PBEsol relaxations and searches for lower states under strain of the perfect supercell, in our DFT code, 6 runs (108 atoms): 118 to 421 s each on 32 vCPUs (AMD EPYC).", "PBEsol relaxations and searches for lower states under strain, in our DFT code, 3 runs (107 atoms): 565 to 2,138 s each on 32 vCPUs (Intel Xeon).", "PBEsol saddle search, in our DFT code (107 atoms): 335 s on 32 vCPUs (AMD EPYC).", "PBEsol saddle search and search for lower states, in our DFT code (107 atoms): 432 s on 32 vCPUs (Intel Xeon).", "PBEsol saddle searches and searches for lower states under strain, in our DFT code, 3 runs (107 atoms): 736 to 1,513 s each on 32 vCPUs (AMD EPYC, Intel Xeon).", "r²SCAN relaxation and search for lower states of the perfect supercell, in our DFT code (108 atoms): 114 s on 32 vCPUs (AMD EPYC).", "r²SCAN relaxation and search for lower states, in our DFT code (107 atoms): 735 s on 32 vCPUs (Intel Xeon).", "r²SCAN saddle search and search for lower states, in our DFT code (107 atoms): 571 s on 32 vCPUs (AMD EPYC).", "RPBE relaxation and search for lower states of the perfect supercell, in our DFT code (108 atoms): 70 s on 32 vCPUs (AMD EPYC).", "RPBE relaxation and search for lower states, in our DFT code (107 atoms): 216 s on 32 vCPUs (AMD EPYC).", "RPBE saddle search and search for lower states, in our DFT code (107 atoms): 579 s on 32 vCPUs (Intel Xeon)."]}